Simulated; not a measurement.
{"formula": "MnCoPt6", "space_group": "P4/mmm", "property": "magnetocrystalline anisotropy and orbital moments", "method": {"name": "r²SCAN with spin–orbit coupling, in the projected form, by second variation, summed by tetrahedra", "program": "dft", "known_error": "On 20 ferromagnetic metals in our tests, given their measured structures and orders, it had the measured easy direction for 16 and the anisotropy constant within a factor of two for 10, but another order can reverse its sign. r²SCAN has no unique form for spins that can tilt. On 60 random magnets with small cells, in the DFT code but with smearing, older PAW data and coarser k-meshes, the spin–orbit part in its multicollinear form, which we trust less, differed from the projected form's by a median of 21%, and had the other sign for 6. In the projected form, second variation came within 10% of self-consistent runs for 56 of the 58 of those that had both."}, "notes": ["In the calculated order, spins are opposed in all of the Co–Co pairs at 3.89 Å and in all of the Mn–Mn pairs at 3.89 Å. The real crystal's pattern can be another.", "With so heavy an element, second variation can be a third off a self-consistent result.", "The anisotropy is for 0 K, and includes the dipolar energy. We haven't tested the orbital moments against measurements.", "The remaining notes are on the crystal's structure and ground state.", "r²SCAN puts the magnetic metals Cr, Fe and Co too low in energy beside many of their compounds, so one that has been made can seem unstable, most of all where that element is among its competing phases.", "r²SCAN can give a metal moments that are too large, or that the real one lacks, and can choose the wrong order."], "structure": {"cell": {"a": 3.893, "c": 7.773}, "sites": [["Mn", "1a", 0, 0, 0], ["Co", "1b", 0, 0, 0.5], ["Pt", "1c", 0.5, 0.5, 0], ["Pt", "1d", 0.5, 0.5, 0.5], ["Pt", "4i", 0, 0.5, 0.2535]], "relaxed_in": "r²SCAN", "starting_structure": "a calculated one from the Alexandria database"}, "values": {"anisotropy_constant_MJ_per_m3": 2.25, "anisotropy_energy_meV_per_magnetic_atom": 0.83, "easy_axis": "c", "direction_is_clear_of_the_k_point_error": true, "orbital_moments_μB": {"spins along c": {"Mn": 0.03, "Co": 0.042}, "spins along a": {"Mn": 0.037, "Co": 0.032}}}, "ground_state": {"method": "r²SCAN", "program": "dft", "energy_above_hull_meV_per_atom": 2, "magnetic_order": "antiferromagnetic"}, "notes_on_the_results": {"notes": ["Spin–orbit coupling is added to the collinear state by second variation. In r²SCAN the spin moments within atomic spheres are Mn ±4.13, Co ±2.34 μB. The magnetic atoms are taken to be those of Mn and Co.", "The easy axis is c. Spins at right angles to it, along a, cost 0.83 meV per magnetic atom more, so K = 2.25 MJ/m³, to within about 0.17 from the k-points and how they are summed.", "In meV per magnetic atom, the energy along a less that along c is made of +0.84 from spin–orbit coupling in second variation with smearing, −0.04 from removing the smearing and +0.03 from the dipolar fields between the atoms (without a sample's shape). Half the change in each element's spin–orbit energy is Mn −0.05, Co +0.15, Pt +0.92. That splits what two elements cause together equally between them, and would add up to the first part if second order were exact.", "Orbital moments are means over a site's atoms, projected on orthogonalised (Löwdin) atomic orbitals, in second variation, and positive where parallel to the atom's spin.", "The dipolar part is summed over the spin density of the run without spin–orbit coupling. It leaves out each atom's field on itself, taking an atom to be all the points that lie nearest to it.", "In its projected form, r²SCAN sees the spin density only along the direction that is being tested, so a tilt of the spins away from that direction has no exchange field.", "The finest k-mesh has 6,615 points. The directions' energies are summed on it by tetrahedra, which have no smearing but converge more slowly with the k-mesh. The density, the spin and orbital moments and the elements' shares have a Gaussian smearing of 0.1 eV. The PAW data and the cutoff, of 627 eV, are the defaults of the DFT code."]}, "run_times": {"this_property": ["r²SCAN single point (16 atoms, 245 k-points, spin-polarised): 30 s on 8 vCPUs (Intel Xeon).", "NumPy and SciPy, dipolar sum over the spin density: 7 s on 8 vCPUs (Intel Xeon).", "r²SCAN single point with force-theorem magnetic anisotropy, continued from the converged state, 2 runs (16 atoms, 245 k-points, spin-polarised): 7.2 min (1,960-point k-mesh for the non-self-consistent bands) and 15 min (6,615-point k-mesh for the non-self-consistent bands) on 8 vCPUs (Intel Xeon).", "Together these used 3.0 vCPU-hours."]}}